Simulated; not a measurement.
{"formula": "Y2Ge2O7", "space_group": "P4_32_12", "property": "orbital make-up of the electronic states", "method": {"name": "r²SCAN, with Löwdin's projections of the states", "program": "our DFT code", "known_error": "In our tests on 61 crystals, our DFT code and VASP agreed within 0.05 eV on a centre and 1 point on a share nine times in ten, but another choice of orbitals often changes a share by 10 to 60% of itself, and typically moves a centre by 0.1 eV, or by 0.3 for an early metal's d and 0.7 for a metal's p."}, "notes": ["Our DFT code projects the states on free atoms' orbitals, made orthogonal by Löwdin's method, and our own script averages over energy, so counts and shares are approximate.", "A shell's centre is the mean energy of the middle 80% of its filled states, over all its element's atoms, and its marks are the means around their 10% and 90% points. Its count includes its share of the bonds, so a formally empty shell has one too.", "What a shell has below the lowest energy that is counted, as in the 2s bands of N, O and F, is left out, so its count can be short.", "Energies are from the valence-band top, and states are counted down to −12 eV, or −17 for Ge 4s. A shell may have gaps between its marks, so its centre is a mean and needn't be a level. Weight in a distant band can pull a mark far out, and the centre too.", "The shares of the highest filled and the lowest empty state are means over any states that are degenerate with them. Those within 0.3 eV can differ, since a flatter band nearby can outweigh that state.", "The d shell of Y is wide enough to take in part of the neighbours' states, so its weight in the filled states can be too high.", "The remaining notes are on the crystal's structure and ground state.", "A real form can lie above another if it is made at high pressure or temperature. DFT can also misrank two forms, as r²SCAN puts rutile above anatase, and hcp Co above bcc.", "The gap in r²SCAN is typically 20 to 30% too narrow, by our tests."], "caution": "Some of these results are doubtful; see the notes after them.", "values": {"filled_shells": {"Y 4d": {"electrons_per_atom": 1.1, "centre_eV": -2.27, "lower_mark_eV": -4.4, "upper_mark_eV": -0.7}, "Ge 4s": {"electrons_per_atom": 0.5, "centre_eV": -6.52, "lower_mark_eV": -8.3, "upper_mark_eV": -4.9}, "Ge 4p": {"electrons_per_atom": 1.0, "centre_eV": -3.46, "lower_mark_eV": -4.6, "upper_mark_eV": -1.9}, "O 2p": {"electrons_per_atom": 5.0, "centre_eV": -1.75, "lower_mark_eV": -4.5, "upper_mark_eV": -0.3}}, "shares_within_0.3_eV_of_the_valence_band_top_percent": {"O 2p": 96, "Y 4d": 2, "the rest": 2}, "shares_within_0.3_eV_of_the_conduction_band_bottom_percent": {"Ge 4s": 28, "O 2p": 13, "Y 4d": 5, "Ge 4p": 2, "the rest": 52}, "shares_of_the_highest_filled_state_percent": {"O 2p": 96, "Y 4d": 2, "the rest": 1}, "shares_of_the_lowest_empty_state_percent": {"Ge 4s": 27, "O 2p": 11, "Y 4d": 4, "Ge 4p": 1, "the rest": 57}}, "structure": {"cell": {"a": 6.814, "c": 12.412}, "sites": [["Y", "8b", 0.1244, 0.3528, 0.385], ["Ge", "8b", 0.0994, 0.1525, 0.8696], ["O", "4a", 0.1959, 0.1959, 0], ["O", "8b", 0.0313, 0.0771, 0.6264], ["O", "8b", 0.0626, 0.6619, 0.3214], ["O", "8b", 0.1431, 0.3152, 0.205]], "relaxed_in": "r²SCAN", "starting_structure": "a measured one from the Crystallography Open Database"}, "ground_state": {"method": "r²SCAN", "program": "our DFT code", "energy_above_hull_meV_per_atom": 8, "magnetic_order": "none"}, "notes_on_the_results": {"notes": ["The rest of the states lies in shells that aren't named, such as most elements' outer s, or in no orbital, as between the atoms. At the conduction-band bottom it is so large that the named shells are a poor description. Most metals' empty p shells aren't projected on, so their neighbours' counts and shares take in part of that weight.", "The remaining notes are on the crystal's structure and ground state.", "The crystal lies 8 meV per atom above another structure of this formula, one from the Materials Project in space group Fd-3m."]}, "run_times": {"this_property": ["Our DFT code, r²SCAN single point with density of states (44 atoms, 48 k-points, 320-point k-mesh for the density of states): 2.9 min on 16 vCPUs (Intel Xeon)."]}}